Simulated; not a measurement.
{"formula": "LiCoP3O9", "space_group": "P2_12_12_1", "property": "Bader charges", "method": {"name": "r²SCAN+U (U = 2.3 eV on Co), with Bader's analysis of the density", "program": "our DFT code", "known_error": "In our tests on over 100 crystals, our DFT code's and VASP's mean charges of an element differed by 0.01 e in the median, and by about 0.3 e at most, in perchlorates, where our DFT code's match a calculation with all the electrons."}, "notes": ["Sites are numbered by element in the order of the structure's list, and are given only where an element's atoms differ by 0.05 e or more.", "A Bader charge is not an oxidation state: in a salt it's usually smaller, and in an alloy it also counts how the atoms share the space.", "Our own script averages the atoms' charges, and gives any maximum of the density on a bond between two like atoms of a non-metal or metalloid to those atoms.", "The remaining notes are on the crystal's structure and ground state.", "In our tests on oxides, the gap in r²SCAN with a U missed measured ones by 0.5 eV on average, and was about as often too wide as too narrow.", "r²SCAN+U can choose the wrong magnetic order, or give one to a crystal that really has none."], "caution": "The crystal's structure or ground state is in some doubt; see the notes after the results.", "structure": {"cell": {"a": 8.365, "b": 8.539, "c": 8.646}, "sites": [["Li", "4a", 0.1516, 0.135, 0.3828], ["Co", "4a", 0.1288, 0.857, 0.1567], ["P", "4a", 0.0288, 0.3199, 0.6829], ["P", "4a", 0.1859, 0.4786, 0.1885], ["P", "4a", 0.2019, 0.8088, 0.5586], ["O", "4a", 0.0399, 0.7724, 0.6521], ["O", "4a", 0.0889, 0.6136, 0.1331], ["O", "4a", 0.1055, 0.8737, 0.9173], ["O", "4a", 0.1205, 0.3824, 0.3188], ["O", "4a", 0.1313, 0.191, 0.6214], ["O", "4a", 0.1392, 0.4638, 0.7349], ["O", "4a", 0.1586, 0.8633, 0.4012], ["O", "4a", 0.1895, 0.0932, 0.1558], ["O", "4a", 0.2254, 0.3646, 0.0459]], "relaxed_in": "r²SCAN+U (U = 2.3 eV on Co)", "starting_structure": "a calculated one from the Materials Project"}, "values": {"mean_charges_e": {"Li": 0.92, "Co": 1.52, "P": 3.88, "O": -1.56}, "charges_of_unlike_sites_e": {"O1": -1.6, "O2": -1.55, "O3": -1.54, "O4": -1.54, "O5": -1.54, "O6": -1.6, "O7": -1.55, "O8": -1.55, "O9": -1.59}, "mean_basin_volumes_Å3": {"Li": 3.0, "Co": 9.1, "P": 2.8, "O": 14.9}}, "ground_state": {"method": "r²SCAN+U", "program": "our DFT code", "energy_above_hull_meV_per_atom": 0, "magnetic_order": "ferromagnetic", "kind_of_order_is_decided_in_this_method": false}, "notes_on_the_results": {"notes": ["The remaining notes are on the crystal's structure and ground state.", "The magnetic order is undecided, since the lowest states are too close to rank with confidence.", "The gap depends on the order: in r²SCAN+U and on the same k-points, another state, with opposed spins and no net moment, has a gap that is 0.12 eV wider."]}, "run_times": {"this_property": ["Our DFT code, r²SCAN+U single point with Bader charges (56 atoms, 72 k-points, spin-polarised): 3.4 min on 16 vCPUs (AMD EPYC)."]}}